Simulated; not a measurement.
{"formula": "YScMgIn", "space_group": "F-43m", "property": "Bader charges", "method": {"name": "r²SCAN, with Bader's analysis of the density", "program": "our DFT code", "known_error": "In our tests on over 100 crystals, our DFT code's and VASP's mean charges of an element differed by 0.01 e in the median, and by about 0.3 e at most, in perchlorates, where our DFT code's match a calculation with all the electrons."}, "notes": ["A Bader charge is not an oxidation state: in a salt it's usually smaller, and in an alloy it also counts how the atoms share the space.", "Our own script averages the atoms' charges, and gives any maximum of the density on a bond between two like atoms of a non-metal or metalloid to those atoms.", "Electrons between the atoms, as in an electride, count as an atom's unless the density has a maximum there."], "caution": "The crystal's structure or ground state is in some doubt; see the notes after the results.", "values": {"mean_charges_e": {"Y": 1.23, "Sc": 1.19, "Mg": 0.25, "In": -2.66}, "mean_basin_volumes_Å3": {"Y": 19.7, "Sc": 15.8, "Mg": 18.1, "In": 44.2}}, "structure": {"cell": {"a": 7.315}, "sites": [["Y", "4a", 0, 0, 0], ["Sc", "4b", 0.5, 0.5, 0.5], ["Mg", "4c", 0.25, 0.25, 0.25], ["In", "4d", 0.75, 0.75, 0.75]], "relaxed_in": "r²SCAN", "starting_structure": "a calculated one from the Alexandria database"}, "ground_state": {"method": "r²SCAN", "program": "our DFT code", "energy_above_hull_meV_per_atom": 33, "magnetic_order": "antiferromagnetic", "kind_of_order_is_decided_in_this_method": false}, "notes_on_the_results": {"notes": ["The remaining notes are on the crystal's structure and ground state.", "The magnetic order is undecided, since the lowest states are too close to rank with confidence. DFT often gives a metal weak moments that the real one lacks, so this one's may not be real.", "In its magnetic order, a distortion strains the crystal by up to 1.0%, which is averaged out in the structure that is given."]}, "run_times": {"this_property": ["Our DFT code, r²SCAN single point with Bader charges (8 atoms, 1,372 k-points, spin-polarised): 55 s on 16 vCPUs (AMD EPYC)."]}}